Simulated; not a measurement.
{"formula": "Te4O9", "space_group": "R-3", "property": "infrared spectrum", "method": {"name": "r²SCAN+rVV10, from the harmonic vibrations at Γ and the Born charges, with the response to a field in r²SCAN", "program": "dft", "known_error": "In our tests of r²SCAN on 200 measured infrared and Raman lines of 41 crystals, half of the frequencies were within 1.6% and nine in ten within 7%, soft ones worst, but no intensity was compared with a measurement."}, "notes": ["By symmetry, the optical modes are 13Ag + 13Eg, seen in Raman spectra alone; and 12Au + 12Eu, seen in infrared spectra alone.", "The lines are at their harmonic, transverse frequencies. Stability away from Γ wasn't calculated. Only some are described one by one, mostly the strongest. Intensities are areas, averaged over directions and for a mole of the formula as it's written. A relative one has the largest as 100, and is null where symmetry forbids the line. Brackets give the direction of the field that is absorbed. Only the main shares of the kinetic energy are given. A line with no motion named may still stretch bonds.", "The values leave out spin–orbit coupling.", "The remaining notes are on the crystal's structure and ground state.", "The gap in r²SCAN+rVV10 is typically 20 to 30% too narrow, by our tests."], "caution": "Some of these results are doubtful; see the notes after them.", "values": {"infrared_active_lines": 24, "strongest_line_cm-1": 252, "its_intensity_km_per_mol": 3531, "total_intensity_km_per_mol": 13062, "highest_polar_longitudinal_frequency_cm-1": 810, "lines": [{"frequency_cm-1": 68, "symmetry": "Au (∥ c)", "relative_intensity": 0, "raman_active": false, "kinetic_energy": "Te 72%, O 28%"}, {"frequency_cm-1": 134, "symmetry": "Eu (⊥ c)", "relative_intensity": 16, "raman_active": false, "kinetic_energy": "Te 89%"}, {"frequency_cm-1": 252, "symmetry": "Eu (⊥ c)", "relative_intensity": 100, "raman_active": false, "kinetic_energy": "O 70%, Te 30%"}, {"frequency_cm-1": 391, "symmetry": "Eu (⊥ c)", "relative_intensity": 23, "raman_active": false, "kinetic_energy": "O 84%, Te 16%"}, {"frequency_cm-1": 446, "symmetry": "Au (∥ c)", "relative_intensity": 16, "raman_active": false, "kinetic_energy": "O 65%, Te 35%"}, {"frequency_cm-1": 597, "symmetry": "Eu (⊥ c)", "relative_intensity": 98, "raman_active": false, "kinetic_energy": "O 94%", "motion": "stretches Te–O"}, {"frequency_cm-1": 659, "symmetry": "Eu (⊥ c)", "relative_intensity": 35, "raman_active": false, "kinetic_energy": "O 95%", "motion": "stretches Te–O"}, {"frequency_cm-1": 744, "symmetry": "Eu (⊥ c)", "relative_intensity": 23, "raman_active": false, "kinetic_energy": "O 96%", "motion": "stretches Te–O"}, {"frequency_cm-1": 757, "symmetry": "Au (∥ c)", "relative_intensity": 16, "raman_active": false, "kinetic_energy": "O 95%", "motion": "stretches Te–O"}, {"frequency_cm-1": 802, "symmetry": "Ag", "relative_intensity": null, "raman_active": true, "kinetic_energy": "O 96%", "motion": "stretches Te–O"}], "all_absorbing_lines_cm-1": [68, 119, 134, 168, 177, 219, 234, 235, 252, 255, 284, 325, 388, 391, 409, 446, 451, 498, 597, 614, 659, 744, 757, 791], "their_relative_intensities": [0, 0, 16, 2, 1, 9, 0, 2, 100, 0, 1, 4, 0, 23, 1, 16, 6, 0, 98, 12, 35, 23, 16, 3]}, "structure": {"cell": {"a": 9.327, "c": 14.463}, "sites": [["Te", "6c", 0, 0, 0.1817], ["Te", "18f", 0.0214, 0.2847, 0.5808], ["O", "18f", 0.0187, 0.1736, 0.2593], ["O", "18f", 0.0303, 0.7713, 0.5461], ["O", "18f", 0.0328, 0.1795, 0.9004]], "relaxed_in": "r²SCAN+rVV10", "starting_structure": "a measured one from the Crystallography Open Database"}, "ground_state": {"method": "r²SCAN+rVV10", "program": "dft", "energy_above_hull_meV_per_atom": 0, "magnetic_order": "none"}, "notes_on_the_results": {"notes": ["The second strongest line, at 597 cm⁻¹, is 98% as strong as the strongest, so a small error could make them change places.", "The Born charges, as means over directions and each element's atoms, are 4.91 for Te and −2.18 for O."]}, "run_times": {"this_property": ["r²SCAN+rVV10 finite-difference Γ-point phonons with their ground state (26 atoms, 50 k-points): 18 min on 16 vCPUs (AMD EPYC).", "r²SCAN DFPT permittivity and Born charges with their ground state (26 atoms, 50 k-points, 72-point k-mesh for the field's response in a reduced basis): 4.8 min on 16 vCPUs (AMD EPYC).", "Together these used 6.1 vCPU-hours."]}}